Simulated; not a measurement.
{"formula": "InAsS3", "space_group": "Pnma", "property": "relaxed structure and formation energy", "method": {"name": "r²SCAN+rVV10", "program": "dft", "known_error": "On crystals of molecules or chains in our tests, it missed measured formation enthalpies by 0.07 eV per atom and volumes by 3% on average. Its competing phases and elements may have used one too. Put on one zero, their energies agreed within 0.13 meV per atom in nine of ten, but about one magnetic run in fifty ended in another state."}, "notes": ["A learned potential took the relaxation's first steps, and DFT finished it. No distortion of lower symmetry was looked for, except any that an order of spins or orbitals brings, so the crystal may be unstable against one.", "The hull is built from a list of measured and predicted phases of these elements, in the same method. Most of those were relaxed by a learned potential and then loosely by DFT, which in a few left the potential's cell as it was.", "A label such as S1 counts that element's sites, in the structure's order.", "The formation energy is relative to fcc In, grey As and orthorhombic S₈.", "The gap in r²SCAN+rVV10 is typically 20 to 30% too narrow, by our tests."], "values": {"formation_energy_eV_per_atom": -0.43, "energy_above_hull_meV_per_atom": 43, "cohesive_energy_eV_per_atom": 3.42, "band_gap_eV": 1.11, "gap_is_direct": false, "least_direct_gap_eV": 1.15, "density_g_per_cm3": 4.11, "volume_Å3_per_atom": 23.11, "magnetic_order": "none", "dimensions_of_bonding": 1, "is_polar": false, "nearest_neighbours_Å": {"As–S": 2.28, "In–S": 2.54}, "neighbours": {"In": "6 S at 2.54 to 2.73 Å [InS₆ octahedron, angles 80 to 97°]", "As": "3 S (1 at 2.28 and 2 at 2.41 Å) [AsS₃ trigonal pyramid]", "S1": "3 In (2 at 2.54 and 1 at 2.55 Å)", "S2": "1 As at 2.28 Å and 2 In at 2.73 Å", "S3": "2 As at 2.41 Å and 1 In at 2.64 Å"}, "shortest_distances_of_other_pairs_Å": {"In–In": 3.51}, "lowest_mixture_of_other_formulas": [{"formula": "As2S3", "space_group": "P2_1/c", "share_of_atoms": 0.5, "formation_energy_eV_per_atom": -0.172, "structure_is_from": "the Materials Project"}, {"formula": "In2S3", "space_group": "I4_1/amd", "share_of_atoms": 0.5, "formation_energy_eV_per_atom": -0.772, "structure_is_from": "the Materials Project"}], "energy_above_that_mixture_meV_per_atom": 43}, "structure": {"cell": {"a": 9.501, "b": 3.68, "c": 13.216}, "sites": [["In", "4c", 0.1467, 0.25, 0.0414], ["As", "4c", 0.0479, 0.25, 0.634], ["S", "4c", 0.0011, 0.25, 0.8794], ["S", "4c", 0.1583, 0.25, 0.4807], ["S", "4c", 0.3162, 0.25, 0.2001]], "relaxed_in": "r²SCAN+rVV10", "before_relaxation": {"source": "a guess, made by putting other elements into another crystal's structure, and relaxing or resizing it with learned potentials", "space_group": "Pnma", "cell": {"a": 9.502, "b": 3.722, "c": 13.576}, "sites": [["In", "4c", 0.1443, 0.25, 0.0424], ["As", "4c", 0.0499, 0.25, 0.6318], ["S", "4c", 0.0031, 0.25, 0.8819], ["S", "4c", 0.161, 0.25, 0.4844], ["S", "4c", 0.3191, 0.25, 0.1963]]}}, "notes_on_the_results": {"notes": ["Through its 6 S, In shares edges with 4 In and 2 As. Through its 3 S, As shares edges with 2 In, and corners with 2 As (As–S–As 99°).", "The strongest bonds, judged by their lengths, form chains, and the shortest contact between those is As–S at 3.09 Å.", "An estimate puts this formula's other structure higher. It rests on a stored DFT result in the DFT code's r²SCAN, shifted by a fit to the scale of the DFT code's r²SCAN+rVV10. Only the shift depends on a structure that a learned potential relaxed. The nearest is in space group P2_1/m, and is estimated to lie about 15 meV per atom higher.", "The relaxed crystal is itself among the listed phases, one built by analogy with a form of InSbS₃.", "No moments survive from a start with parallel spins.", "The band gap is indirect, from a point near k = (0.39, 0.09, 0) to a point near k = (0.22, 0, 0). At their nearest, the two edges' k-points lie 0.19 Å⁻¹ apart. The least direct gap lies at a point near k = (0.17, 0, 0). Here k is in the reciprocal axes of the conventional cell."]}, "run_times": {"relaxation_and_ground_state": ["The learned potential PET-MAD, first guess at the structure, which DFT may not use (20 atoms): 13 s on 4 vCPUs (Intel Xeon).", "r²SCAN+rVV10 single point (20 atoms, 20 k-points, spin-polarised): 17 s on 4 vCPUs (AMD EPYC).", "r²SCAN+rVV10 relaxation, 2 runs (20 atoms): 9 s (84 k-points, 2 steps) and 19 s (48 k-points, 10 steps) on 16 vCPUs (AMD EPYC).", "r²SCAN+rVV10 single point with band energies, 3 runs (20 atoms, 20 k-points): from 9 s (bands at 28 k-points) to 13 s (bands at 68 k-points) on 16 vCPUs (AMD EPYC), summing to 31 s.", "r²SCAN+rVV10 single point with band energies (20 atoms, 20 k-points, bands at 7 k-points): 12 s on 4 vCPUs (AMD EPYC).", "Together these used 19 vCPU-minutes."]}}